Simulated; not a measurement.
{"formula": "Ba3Y(BO3)3", "space_group": "R-3", "property": "lattice thermal conductivity", "of": {"temperature_K": 300}, "method": {"name": "the phonons' Boltzmann equation with three-phonon, four-phonon and isotope scattering, and wave-like tunnelling between branches, on forces from r²SCAN", "program": "The DFT code, phono3py 4.13 and FourPhonon 1.3, with our own scripts for the force constants", "known_error": "In our test of r²SCAN near 300 K on 44 crystals that are bonded in three dimensions, it lay typically 13% above single crystals' measured values and 50% above polycrystals', and one in ten was off by a factor of 2."}, "notes": ["The crystal is taken as perfectly ordered, and any mixing of its elements on one kind of site, as in a solid solution, would usually lower the conductivity, and greatly if their masses differ widely.", "The conductivity is a mean over directions, for the perfect lattice as it is at 0 K, whether or not that survives to this temperature.", "The force constants were fitted to the forces in 48 randomly displaced supercells, with Born charges found by perturbation theory with r²SCAN.", "The strongest bonds set the cubic forces' share, which says little of a loosely held atom.", "The carriers' medians are weighted by the heat that each mode carries, and that of the free path needn't be the product of the other two. These medians follow whichever modes still carry the heat, so more scattering can raise them.", "Branches are counted from the lowest at each wavevector.", "The phonons' mesh has 135 wavevectors, and a listed mode's share of the heat is that of all its equivalent wavevectors together. The modes nearest Γ also stand for the longer waves that the mesh misses, so their shares, and those of the lowest frequencies, depend on the mesh.", "Tunnelling between branches is in the conductivity, and is left out of the shares of the heat and of the medians.", "The grains' walls are taken to scatter every phonon. The values by axis within one grain have the bulk crystal's tunnelling.", "Wavevectors q are in the reciprocal axes of the conventional cell.", "The remaining notes are on the crystal's structure and ground state.", "The gap in r²SCAN is typically 20 to 30% too narrow, by our tests."], "caution": "The crystal's structure or ground state is in some doubt; see the notes after the results.", "structure": {"cell": {"a": 12.906, "c": 9.58}, "sites": [["Ba", "18f", 0.04, 0.4687, 0.3088], ["Y", "3a", 0, 0, 0], ["Y", "3b", 0, 0, 0.5], ["B", "18f", 0.0573, 0.1936, 0.2357], ["O", "18f", 0.0081, 0.2595, 0.1882], ["O", "18f", 0.0396, 0.8825, 0.1455], ["O", "18f", 0.0524, 0.1662, 0.3766]], "relaxed_in": "r²SCAN", "starting_structure": "a calculated one from the Materials Cloud three-dimensional crystals database, as copied in the data set Massive Atomic Diversity"}, "values": {"conductivity_W_per_m_K": 1.6, "conductivity_by_axis_W_per_m_K": {"a": 1.6, "b": 1.6, "c": 1.9}, "isotopically_pure_conductivity_W_per_m_K": 1.7, "conductivity_in_100_nm_grains_W_per_m_K": 1.3, "conductivity_by_axis_within_one_100_nm_grain_W_per_m_K": {"a": 1.3, "b": 1.3, "c": 1.5}, "frequency_below_which_heat_is_carried_in_100_nm_grains_cm-1": {"50%": 46, "90%": 159}, "percent_of_heat_by_the_lowest_three_branches_in_100_nm_grains": 77, "lattice_thermal_diffusivity_mm2_per_s": 0.82, "isochoric_heat_capacity_MJ_per_m3_K": 2.01, "heat_carriers": {"median_free_path_nm": 21, "median_speed_km_per_s": 2.5, "median_lifetime_ps": 8.2, "percent_of_heat_capacity_that_carries_half_the_heat": 0.53}, "frequency_below_which_heat_is_carried_cm-1": {"50%": 46, "90%": 122}, "percent_of_heat_by_frequency_cm-1": {"0 to 25": 12, "25 to 50": 55, "50 to 75": 17, "75 to 100": 4, "100 to 125": 3, "125 to 150": 2, "150 to 175": 1, "175 to 200": 1, "200 to 225": 1, "225 to 250": 1, "over 250": 4}, "percent_of_heat_by_branch": {"1": 31, "2": 30, "3": 21, "4": 1, "5": 0, "6": 0, "7 to 96": 16}, "modes_that_carry_the_most_heat": [{"branch": 3, "at": "q = (1/3, 0, 0)", "equivalent_wavevectors": 6, "frequency_cm-1": 46, "speed_km_per_s": 4.2, "lifetime_ps": 8.2, "percent_of_heat": 8.6}, {"branch": 2, "at": "q = (1/3, 0, 0)", "equivalent_wavevectors": 6, "frequency_cm-1": 30, "speed_km_per_s": 2.9, "lifetime_ps": 13, "percent_of_heat": 6.9}, {"branch": 1, "at": "q = (1/3, 0, 0)", "equivalent_wavevectors": 6, "frequency_cm-1": 24, "speed_km_per_s": 2.4, "lifetime_ps": 17, "percent_of_heat": 6.1}, {"branch": 1, "at": "q = (0, 1/3, 1/5)", "equivalent_wavevectors": 6, "frequency_cm-1": 31, "speed_km_per_s": 2.5, "lifetime_ps": 18, "percent_of_heat": 5.4}, {"branch": 3, "at": "q = (0, 0, 1/5)", "equivalent_wavevectors": 2, "frequency_cm-1": 37, "speed_km_per_s": 5.0, "lifetime_ps": 15, "percent_of_heat": 5.2}, {"branch": 2, "at": "q = (0, 1/3, 1/5)", "equivalent_wavevectors": 6, "frequency_cm-1": 32, "speed_km_per_s": 2.5, "lifetime_ps": 17, "percent_of_heat": 5.2}, {"branch": 1, "at": "q = (1/3, 0, 1/5)", "equivalent_wavevectors": 6, "frequency_cm-1": 32, "speed_km_per_s": 2.7, "lifetime_ps": 11, "percent_of_heat": 3.7}, {"branch": 2, "at": "q = (1/3, 0, 1/5)", "equivalent_wavevectors": 6, "frequency_cm-1": 33, "speed_km_per_s": 2.6, "lifetime_ps": 11, "percent_of_heat": 3.6}], "heat_capacity_weighted_anharmonic_linewidth_percent_of_frequency": 3.2, "cubic_forces_at_classical_thermal_displacements_percent_of_harmonic": 14, "four_phonon_percent_of_heat_carrying_phonons_scattering": 8, "tunnelling_percent_of_conductivity": 20}, "ground_state": {"method": "r²SCAN", "program": "dft", "energy_above_hull_meV_per_atom": 6, "magnetic_order": "none"}, "notes_on_the_results": {"notes": ["The conductivity would be 8% higher without four-phonon scattering, and unchanged in the relaxation-time approximation.", "Our own correction for the longest sound waves, which phono3py's mesh samples poorly, gives 17% of the conductivity.", "Tunnelling isn't calculated again for the mean values without four-phonon scattering, with one isotope of each element and in grains, but is held at 0.33 W/(m K).", "By the fitted force constants, the lowest optical mode at Γ is 73 cm⁻¹, moving the atoms mostly perpendicular to c, with 97% of its kinetic energy on Ba; and the lowest mode of the waves that double the cell, at q = (1/2, 0, 1/2), is 48 cm⁻¹, with 75% of its kinetic energy on Ba and 14% on O.", "A separate calculation of its harmonic spectrum, by frozen waves, found no imaginary mode at its own wavevectors.", "The remaining notes are on the crystal's structure and ground state.", "The crystal lies 6 meV per atom above another structure of this formula, one from the Materials Project in space group P6_3cm."]}, "run_times": {"this_property": ["Drawing of randomly displaced supercells: 4 s on 4 vCPUs (AMD EPYC).", "r²SCAN single point, 52 runs: from 8 s (96 atoms, 2 k-points) to 62 s (160 atoms, 2×2×2 k-mesh) on 16 vCPUs, summing to 18 min.", "r²SCAN DFPT permittivity and Born charges with their ground state (32 atoms, 3×3×3 k-mesh, further k-points of its own for the field's response): 22 s on 16 vCPUs (AMD EPYC).", "phono3py and FourPhonon, phonon Boltzmann transport with three-phonon scattering and randomly sampled four-phonon processes, after a fit of force constants to given forces (32 atoms, 135 three-phonon q-points): 8.2 min on 16 vCPUs (AMD EPYC).", "Together these used 7.0 vCPU-hours."]}}